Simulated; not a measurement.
{"formula": "MgZn3O4", "space_group": "Cm", "property": "point defect", "of": {"defect": "Tm on Zn's site", "site": ["Zn", "2a", 0.2474, 0, 0.9094]}, "method": {"name": "HSE06 supercell at one k-point, with the atoms held where r²SCAN left them after a search in PBEsol, and corrected for its size, with the 4f electrons of Tm held in the core, as many as Tm³⁺ has", "program": "VASP 6.6.1, with our DFT code for the band gap and the permittivities, and pydefect 0.10.1 for the correction", "known_error": "This sort of defect wasn't checked systematically, but donors' levels deeper than 0.1 eV were 0.3 eV from measured ones on average, and anion vacancies' 0.5 eV; any level at which the 4f shell of Tm gains or loses an electron is missing, and so is any charge that needs one."}, "notes": ["Only the nearest neighbours are listed, so longer bonds may be left out.", "The remaining notes are on the crystal's structure and ground state.", "The gap of an oxide of Zn, Cd, In or tetravalent Sn in r²SCAN is often half the real one."], "caution": "Some of these results are doubtful; see the notes after them.", "structure": {"cell": {"a": 11.784, "b": 3.25, "c": 5.609, "beta": 118.43}, "sites": [["Mg", "2a", 0, 0, 0], ["Zn", "2a", 0.2474, 0, 0.9094], ["Zn", "2a", 0.4985, 0, 0.495], ["Zn", "2a", 0.7481, 0, 0.4147], ["O", "2a", 0.0565, 0, 0.7219], ["O", "2a", 0.3064, 0, 0.3042], ["O", "2a", 0.5571, 0, 0.2204], ["O", "2a", 0.8096, 0, 0.8084]], "relaxed_in": "r²SCAN", "starting_structure": "a calculated one from the Materials Project"}, "values": {"host_band_gap_eV": 3.08, "stable_charges": [1, 0], "transition_levels": [{"charges": "+1/0", "above_valence_band_eV": 3.02, "below_conduction_band_eV": 0.05, "kind": "shallow donor"}]}, "ground_state": {"method": "r²SCAN", "program": "our DFT code", "energy_above_hull_meV_per_atom": 25, "magnetic_order": "none"}, "notes_on_the_results": {"notes": ["Charges from +1 to −1 were calculated, in a supercell of 72 atoms whose images lie 9.8 Å apart. There, at one mean-value k-point, away from Γ, VASP relaxed ten defect structures with PBEsol, and then, with r²SCAN, the best at each charge that the defect held. A relaxation stops, often at its first step in the second functional, once it is predicted to gain under 4 meV more in the first or 8 meV in the second, and that gain is counted. One that runs out of steps may have up to 50 meV left. The size correction (after Kumagai and Oba) uses a static permittivity of 7.6 to 8.6 by axis. Of three sites it is on the one that is lowest at a charge of +1, by 0.00 and 0.05 eV in PBEsol. Its other charges were started only there, and on another site its levels may differ.", "VASP then ran HSE06 on two of the defect's structures and on the perfect cell, with the atoms held. Those are the states that were stable in r²SCAN or might become so, and the hybrid hasn't tested any other charge. The valence-band top is the perfect cell's highest level, moved by r²SCAN's step from its k-point to the true top, and the gap of 3.1 eV is HSE06's by our DFT code.", "As the Fermi level rises through the gap, the defect's charge goes from +1 to 0. (+1/0) is shallow: no deeper state of its electron was found, and a hydrogen-like model with a calculated band mass of 0.25 free-electron masses binds it by roughly 0.054 eV. No negative state was found to be stable in the gap.", "Counting from the valence-band top, the study from r²SCAN's energies, in the same gap, has (+1/0) shallow, about 0.054 eV from the conduction-band bottom by a hydrogen-like model.", "At a charge of +1, it has 4 O at 2.08 to 2.11 Å, where Zn had 4 O at 1.98 Å.", "In HSE06 some of the charge is in a band at a charge of 0, so that state is left out.", "The 4f electrons of Tm are held in the core, so any band edge, level or trapping that they would bring is left out. At a charge of −1 the extra electrons spread widely from each of the search's usual starting structures that settled in PBEsol, whose conduction band lies too low. So four distorted starting structures were relaxed again at a k-point where that band lies 0.98 eV higher. None gave a settled structure with those electrons localised in the gap. A DX centre isn't ruled out.", "These further numbers aren't settled. A state at a charge of 0 isn't counted, since some of the charge is in a band. If it is counted, then by HSE06's own states, at +1 and 0, (+1/0) lies 0.45 eV inside the conduction band. The energy of so spread an electron depends on the cell. At its one k-point, the perfect crystal's lowest empty level lies 0.84 eV above the conduction-band bottom, and the electron gains up to 0.15 eV by exchange with itself.", "A shallow level's depth isn't the hybrid's own, since the model takes its mass and permittivity from the study in r²SCAN. HSE06 often makes so wide a gap too narrow, by a few tenths of an eV or, in the widest, by over 2 eV, so levels may lie further from one edge or both than is given, and one just inside the true gap may be missed."]}, "run_times": {"this_property": ["Our DFT code, r²SCAN single point (8 atoms, 96 k-points): 5 s on 4 vCPUs (AMD EPYC 9R45).", "Our DFT code, HSE06 single point with band energies (8 atoms, 108 k-points, bands at 1 k-point): 26 s on 16 vCPUs (AMD EPYC).", "Our DFT code, r²SCAN single point with band energies (8 atoms, 225 k-points, bands at 4 k-points): 7 s on 4 vCPUs (Intel Xeon 6975P-C).", "Our DFT code, r²SCAN DFPT Γ-point phonons, permittivity and Born charges with their ground state (8 atoms, 160 k-points, further k-points of its own for the field's response): 1.8 min on 4 vCPUs (AMD EPYC 9R45).", "pydefect, finite-size charge corrections, 10 runs: 2 to 3 s each on 4 vCPUs (AMD EPYC), summing to 23 s.", "Its runs, timed or not, include those on the perfect crystal, and the semilocal search for the defect's structures."]}}